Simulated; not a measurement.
{"formula": "Rb2UF6", "space_group": "Cmcm", "property": "relaxed structure and formation energy", "method": {"name": "r²SCAN+U (U = 1 eV on uranium)", "program": "dft", "known_error": "On oxides and halides of Ce and uranium in our tests, it missed measured formation enthalpies by 0.04 eV per atom on average."}, "notes": ["The values with spin–orbit coupling rest on a further run, with no atom moved and the spins started along c. All the others leave it out.", "The hull is built from a list of measured and predicted phases of these elements, in the same method. Most of those were relaxed by a learned potential and then loosely by DFT, which in a few left the potential's cell as it was.", "The energies of the metals with a U, and of O₂, F₂ and Cl₂, each have a shift that is fitted to measured formation enthalpies.", "In our tests on fluorides of Cr and Co, the method favoured the metal's higher valence by about 0.2 eV per metal atom, which bears on the energy above the hull.", "A label such as F1 counts that element's sites, in the structure's order.", "The formation energy is relative to bcc Rb, uranium's fitted energy and F₂'s fitted energy.", "A real form can lie above another if it is made at high pressure or temperature. DFT can also misrank two forms, as r²SCAN puts rutile above anatase, and hcp Co above bcc.", "The moments on uranium are the spins alone, without the orbital moment, which opposes the spin and is usually as large or larger. The real moments on uranium, and their order, may be quite different, or they may vanish.", "Uranium has no stable isotope, so this crystal is radioactive.", "The formation energy isn't corrected for spin–orbit coupling.", "In our tests on UO₂, CeO₂ and CeF₃, the gap in r²SCAN+U was about 1 to 3 eV too narrow (against the measured gaps in Chen and Kaltsoyannis, J. Phys. Chem. C 126, 11426, 2022; Lukens et al., Chemical Science, 2023; and Itoh et al., Journal of Luminescence, 2009).", "With spin–orbit coupling a gap in r²SCAN+U is usually too narrow, so it needn't be nearer the real one than the gap without.", "r²SCAN+U can choose the wrong magnetic order, or give one to a crystal that really has none."], "caution": "Some of these results are doubtful; see the notes after them.", "values": {"formation_energy_eV_per_atom": -3.638, "energy_above_hull_meV_per_atom": 8, "band_gap_eV": 1.87, "gap_is_direct": true, "least_direct_gap_eV": 1.87, "density_g_per_cm3": 5.45, "volume_Å3_per_atom": 17.69, "magnetic_order": "ferromagnetic", "kind_of_order_is_decided_in_this_method": false, "net_moment_μB_per_formula_unit": 2.0, "band_gap_with_spin_orbit_eV": 1.71, "dimensions_of_bonding": 3, "is_polar": false, "nearest_neighbours_Å": {"U–F": 2.2, "Rb–F": 2.88}, "neighbours": {"Rb": "9 F at 2.88 to 3.08 Å [2 more F at 3.56 Å]", "U": "8 F at 2.20 to 2.43 Å [UF₈ triangular dodecahedron]", "F1": "2 U at 2.29 and 2.43 Å (114° apart) and 1 Rb at 2.96 Å", "F2": "1 U at 2.27 Å and 4 Rb (2 at 2.88 and 2 at 2.89 Å)", "F3": "1 U at 2.20 Å and 4 Rb (2 at 2.96 and 2 at 3.08 Å)"}, "shortest_distances_of_other_pairs_Å": {"Rb–Rb": 3.75, "U–U": 3.97}, "lowest_mixture_of_other_formulas": [{"formula": "RbUF5", "space_group": "P2_1/c", "share_of_atoms": 0.583, "formation_energy_eV_per_atom": -3.812, "structure_is_from": "the Materials Project"}, {"formula": "Rb5UF9", "space_group": "Cmc2_1", "share_of_atoms": 0.417, "formation_energy_eV_per_atom": -3.352, "structure_is_by_analogy": true}], "energy_above_that_mixture_meV_per_atom": -18}, "measured": ["Measured at an unlisted temperature: a = 6.958 Å, b = 12.042 Å and c = 7.605 Å (Kruse, Journal of Inorganic and Nuclear Chemistry 33, 1625, 1971; COD 4031244). The relaxed volume is 0.1% smaller. In the measured cell, the relaxed fractional coordinates put every atom within 0.18 Å of its measured place.", "Measured: volume 17.70 Å³/atom (diffraction)."], "structure": {"cell": {"a": 6.961, "b": 12.165, "c": 7.52}, "sites": [["Rb", "8f", 0, 0.1564, 0.0009], ["U", "4c", 0, 0.4476, 0.25], ["F", "8f", 0, 0.3984, 0.5437], ["F", "8g", 0.1951, 0.2978, 0.25], ["F", "8g", 0.2013, 0.0072, 0.25]], "relaxed_in": "r²SCAN+U (U = 1 eV on uranium)", "before_relaxation": {"source": "a measured one from the Crystallography Open Database", "space_group": "Cmcm", "cell": {"a": 6.958, "b": 12.042, "c": 7.605}, "sites": [["Rb", "8f", 0, 0.159, 0.003], ["U", "4c", 0, 0.457, 0.25], ["F", "8f", 0, 0.392, 0.541], ["F", "8g", 0.2, 0.308, 0.25], ["F", "8g", 0.207, 0.021, 0.25]]}}, "notes_on_the_results": {"notes": ["A learned potential took the relaxation's first steps, and DFT finished it. Its relaxation looked for no distortion of lower symmetry, except any that an order of spins or orbitals brings. A separate calculation of its harmonic phonons, in the same method, gave an imaginary mode. That may mean that the crystal would distort at 0 K, but in a metal or a magnet it can also be only an error of that calculation. These values are for the structure as given.", "The lowest orders that were compared lie within 1 meV per magnetic atom of each other, so in this method the crystal would order only below about 10 K, if at all, unless other pairs of spins couple more strongly.", "Through its 8 F, U shares edges with 2 U. That count leaves out Rb.", "The crystal lies 8 meV per atom above another structure of this formula, one built by analogy with a form of K₂UF₆, in space group Immm. That structure has a formation energy of −3.647 eV per atom and 18.9 Å³ per atom, and is listed with 9 atoms in its primitive cell. On its own mesh of k-points, that structure's gap is 2.0 eV in r²SCAN+U (a full calculation may find another magnetic order, and a gap that differs by about 1 eV).", "The relaxed crystal is itself among the listed phases, one from the Materials Project, and the Materials Project or the COD lists a sample in its space group.", "The magnetic order is undecided, since the lowest states are too close to rank with confidence.", "An order of the f orbitals shifts atoms by up to 0.02 Å, which is averaged out in the structure that is given.", "Occupations of the f shells' natural orbitals, out of 1 for each spin, with U = 1 eV on uranium: U, majority 0.99 × 2, 0.08 × 2, 0.07, 0.05, 0.04 and minority 0.07, 0.06 × 2, 0.05, 0.03 × 3. These 5f orbitals are found without spin–orbit coupling, which would mix them, so the real states are combinations of them.", "The electrons with a U may settle in several states, and this is the lowest that a search found in this cell. The orbitals with a U have less symmetry than the starting structure, and the atoms were free to follow.", "The band gap is direct, at the zone-boundary point k = (0, 1, 0). Both edges of the gap belong to the majority spin. The valence bands are as high at the zone-boundary point k = (0.5, 0.5, 0), to within 0.01 eV. Here k is in the reciprocal axes of the conventional cell."]}, "run_times": {"relaxation_and_ground_state": ["r²SCAN+U single point, 11 runs (18 atoms): from 18 s (36 k-points, light settings) to 93 s (36 k-points, spin-polarised) on 4 vCPUs (AMD EPYC), summing to 6.8 min.", "r²SCAN+U single point, 7 runs (36 atoms, spin-polarised, light settings): from 25 s to 42 s (both of those: 18 k-points) on 16 vCPUs (AMD EPYC), summing to 3.5 min.", "r²SCAN+U search for the lowest filling of the orbitals, 3 runs (18 atoms, 12 k-points, spin-polarised, light settings): 18 s to 3.1 min each on 4 vCPUs (AMD EPYC), summing to 5.1 min.", "r²SCAN+U relaxation, 6 runs (spin-polarised): from 55 s (18 atoms, 36 k-points, 2 steps) to 3.7 min (36 atoms, 90 k-points, 2 steps) on 16 vCPUs (AMD EPYC), summing to 14 min.", "r²SCAN+U single point with band energies, 3 runs (18 atoms, spin-polarised): from 38 s (3×3×3 k-mesh, bands at 15 k-points) to 1.7 min (180 k-points, bands at 20 k-points) on 16 vCPUs (AMD EPYC), summing to 3.6 min.", "r²SCAN+U+SOC single point with band energies, 2 runs (18 atoms, 3×3×3 k-mesh): 2.1 min (bands at 15 k-points) and 8.3 min (with a search for the band edges over many further k-points) on 16 vCPUs (AMD EPYC).", "Together these used 9.1 vCPU-hours."]}}